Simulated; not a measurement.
{"formula": "Ag15Al4Sn", "space_group": "P4/mmm", "property": "Bader charges", "method": {"name": "r²SCAN, with Bader's analysis of the density", "program": "our DFT code", "known_error": "In our tests on over 100 crystals, our DFT code's and VASP's mean charges of an element differed by 0.01 e in the median, and by about 0.3 e at most, in perchlorates, where our DFT code's match a calculation with all the electrons."}, "notes": ["Sites are numbered by element in the order of the structure's list, and are given only where an element's atoms differ by 0.05 e or more.", "A Bader charge is not an oxidation state: in a salt it's usually smaller, and in an alloy it also counts how the atoms share the space.", "Our own script averages the atoms' charges, and gives any maximum of the density on a bond between two like atoms of a non-metal or metalloid to those atoms.", "Electrons between the atoms, as in an electride, count as an atom's unless the density has a maximum there.", "The values leave out spin–orbit coupling.", "The remaining notes are on the crystal's structure and ground state.", "r²SCAN puts grey tin, the reference for Sn, about 0.1 eV per atom too far below white tin, the metal (against the real difference in Mehl et al., arXiv:2010.07168). So a metal's formation energy can be about 0.1 eV too high for each Sn atom, as our fit to measured intermetallics also finds, with a wide scatter. That changes its energy above the hull only where elemental Sn is a competing phase."], "values": {"mean_charges_e": {"Ag": -0.28, "Al": 1.0, "Sn": 0.25}, "charges_of_unlike_sites_e": {"Ag1": -0.12, "Ag2": -0.37, "Ag3": -0.27, "Ag4": -0.28, "Ag5": -0.23, "Ag6": -0.35}, "mean_basin_volumes_Å3": {"Ag": 18.2, "Al": 12.1, "Sn": 20.5}}, "structure": {"cell": {"a": 4.112, "c": 20.241}, "sites": [["Ag", "1a", 0, 0, 0], ["Ag", "2e", 0, 0.5, 0.5], ["Ag", "2g", 0, 0, 0.2068], ["Ag", "2g", 0, 0, 0.4022], ["Ag", "4i", 0, 0.5, 0.1091], ["Ag", "4i", 0, 0.5, 0.3047], ["Al", "2h", 0.5, 0.5, 0.206], ["Al", "2h", 0.5, 0.5, 0.4025], ["Sn", "1c", 0.5, 0.5, 0]], "relaxed_in": "r²SCAN", "starting_structure": "a calculated one from the Alexandria database"}, "ground_state": {"method": "r²SCAN", "program": "our DFT code", "energy_above_hull_meV_per_atom": 56, "magnetic_order": "none"}, "run_times": {"this_property": ["Our DFT code, r²SCAN single point with Bader charges (20 atoms, 676 k-points): 58 s on 16 vCPUs (Intel Xeon)."]}}